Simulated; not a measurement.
{"formula": "TmCoO3", "space_group": "Pnma", "property": "lattice thermal conductivity", "of": {"temperature_K": 600}, "method": {"name": "the phonons' Boltzmann equation with three-phonon, four-phonon and isotope scattering, and wave-like tunnelling between branches, on forces from r²SCAN+U", "program": "Our DFT code, phono3py 4.13 and FourPhonon 1.3, with our own scripts for the force constants", "known_error": "In our test of r²SCAN near 300 K on 44 crystals that are bonded in three dimensions, it lay typically 13% above single crystals' measured values and 50% above polycrystals', and one in ten was off by a factor of 2."}, "notes": ["The conductivity is a mean over directions, for the perfect lattice as it is at 0 K, whether or not that survives to this temperature.", "The force constants were fitted to the forces in 70 randomly displaced supercells, with Born charges found by perturbation theory in our DFT code with r²SCAN+U.", "The strongest bonds set the cubic forces' share, which says little of a loosely held atom.", "The carriers' medians are weighted by the heat that each mode carries, and that of the free path needn't be the product of the other two. These medians follow whichever modes still carry the heat, so more scattering can raise them.", "Branches are counted from the lowest at each wavevector.", "The phonons' mesh has 315 wavevectors, and a listed mode's share of the heat is that of all its equivalent wavevectors together. The modes nearest Γ also stand for the longer waves that the mesh misses, so their shares, and those of the lowest frequencies, depend on the mesh.", "Tunnelling between branches is in the conductivity, and is left out of the shares of the heat and of the medians.", "The 4f levels of Tm, which scatter phonons and hold heat in a real crystal, are left out.", "Wavevectors q are in the reciprocal axes of the conventional cell.", "Our tests of these vibrations against measurement had no crystal with a partly filled 4f shell in the core.", "The remaining notes are on the crystal's structure and ground state.", "Tm is calculated as trivalent, with its 4f electrons held in the core, so their moment and levels are left out. Its PAW file is pslibrary's, regenerated with an added f projector that was set by agreement with VASP.", "Tm's empty 4f level may really lie below the conduction band, and narrow the gap.", "In a compound of low-spin Fe, Co or Ni without moments, the gap in r²SCAN+U can be too wide as well as too narrow."], "structure": {"cell": {"a": 5.397, "b": 7.281, "c": 5.057}, "sites": [["Tm", "4c", 0.0756, 0.25, 0.4783], ["Co", "4a", 0, 0, 0], ["O", "4c", 0.468, 0.25, 0.6068], ["O", "8d", 0.1968, 0.553, 0.6901]], "relaxed_in": "r²SCAN+U (U = 2.3 eV on Co)", "starting_structure": "a measured one from the Crystallography Open Database"}, "values": {"conductivity_W_per_m_K": 5.0, "conductivity_by_axis_W_per_m_K": {"a": 5.4, "b": 4.8, "c": 4.7}, "isotopically_pure_conductivity_W_per_m_K": 5.0, "conductivity_in_100_nm_grains_W_per_m_K": 3.7, "conductivity_by_axis_within_one_100_nm_grain_W_per_m_K": {"a": 4.0, "b": 3.8, "c": 3.4}, "frequency_below_which_heat_is_carried_in_100_nm_grains_cm-1": {"50%": 82, "90%": 330}, "percent_of_heat_by_the_lowest_three_branches_in_100_nm_grains": 61, "lattice_thermal_diffusivity_mm2_per_s": 1.3, "isochoric_heat_capacity_MJ_per_m3_K": 3.83, "heat_carriers": {"median_free_path_nm": 31, "median_speed_km_per_s": 3.0, "median_lifetime_ps": 7.9, "percent_of_heat_capacity_that_carries_half_the_heat": 0.53}, "frequency_below_which_heat_is_carried_cm-1": {"50%": 70, "90%": 292}, "percent_of_heat_by_frequency_cm-1": {"0 to 50": 28, "50 to 100": 44, "100 to 150": 7, "150 to 200": 2, "200 to 250": 6, "250 to 300": 5, "300 to 350": 3, "350 to 400": 1, "400 to 450": 1, "over 450": 4}, "percent_of_heat_by_branch": {"1": 25, "2": 20, "3": 27, "4": 2, "5": 2, "6": 1, "7 to 60": 24}, "modes_that_carry_the_most_heat": [{"branch": 3, "at": "q = (0, 0, 1/9)", "equivalent_wavevectors": 2, "frequency_cm-1": 44, "speed_km_per_s": 5.8, "lifetime_ps": 38, "percent_of_heat": 5.6}, {"branch": 3, "at": "q = (1/7, 0, 0)", "equivalent_wavevectors": 2, "frequency_cm-1": 55, "speed_km_per_s": 5.8, "lifetime_ps": 22, "percent_of_heat": 4.4}, {"branch": 3, "at": "q = (1/7, 1/5, 0)", "equivalent_wavevectors": 4, "frequency_cm-1": 81, "speed_km_per_s": 5.5, "lifetime_ps": 10, "percent_of_heat": 3.0}, {"branch": 3, "at": "q = (1/7, 0, 1/9)", "equivalent_wavevectors": 4, "frequency_cm-1": 75, "speed_km_per_s": 5.9, "lifetime_ps": 9.3, "percent_of_heat": 2.9}, {"branch": 3, "at": "q = (1/7, 1/5, 1/9)", "equivalent_wavevectors": 8, "frequency_cm-1": 91, "speed_km_per_s": 5.0, "lifetime_ps": 6.5, "percent_of_heat": 2.8}, {"branch": 3, "at": "q = (0, 1/5, 0)", "equivalent_wavevectors": 2, "frequency_cm-1": 59, "speed_km_per_s": 6.0, "lifetime_ps": 13, "percent_of_heat": 2.8}, {"branch": 1, "at": "q = (1/7, 0, 1/9)", "equivalent_wavevectors": 4, "frequency_cm-1": 34, "speed_km_per_s": 3.0, "lifetime_ps": 31, "percent_of_heat": 2.5}, {"branch": 3, "at": "q = (0, 1/5, 1/9)", "equivalent_wavevectors": 4, "frequency_cm-1": 70, "speed_km_per_s": 5.4, "lifetime_ps": 8.0, "percent_of_heat": 2.2}], "heat_capacity_weighted_anharmonic_linewidth_percent_of_frequency": 2.9, "cubic_forces_at_classical_thermal_displacements_percent_of_harmonic": 19, "four_phonon_percent_of_heat_carrying_phonons_scattering": 11, "tunnelling_percent_of_conductivity": 10}, "ground_state": {"method": "r²SCAN+U", "program": "our DFT code", "energy_above_hull_meV_per_atom": 1, "magnetic_order_without_4f_moments": "none"}, "notes_on_the_results": {"notes": ["The conductivity would be 11% higher without four-phonon scattering, and unchanged in the relaxation-time approximation.", "Our own correction for the longest sound waves, which phono3py's mesh samples poorly, gives 15% of the conductivity.", "The grains' walls are taken to scatter every phonon. The conductivity in grains includes 0.52 W/(m K) of tunnelling, which was calculated again with the walls' scattering added to the modes' widths. The values by axis within one grain include tunnelling.", "Tunnelling isn't calculated again for the mean values without four-phonon scattering and with one isotope of each element, but is held at 0.52 W/(m K).", "By the fitted force constants, the lowest optical mode at Γ is 93 cm⁻¹, moving the atoms mostly along b, with 87% of its kinetic energy on Tm; and the lowest mode of the waves that double the cell, at q = (0, 1/2, 0), is 71 cm⁻¹, moving the atoms mostly along c, with 73% of its kinetic energy on Tm, 14% on Co and 13% on O. A mode can be low because its atoms are heavy, so these shares needn't show which atom is held most loosely.", "A separate calculation of its harmonic spectrum, by frozen waves, found no imaginary mode at its own wavevectors."]}, "run_times": {"this_property": ["Drawing of randomly displaced supercells: 3 s on 4 vCPUs (AMD EPYC).", "Our DFT code, r²SCAN+U single point, 74 runs: from 10 s (60 atoms, 12 k-points) to 90 s (100 atoms, 12 k-points) on 16 vCPUs, summing to 30 min.", "Our DFT code, r²SCAN+U DFPT permittivity and Born charges with their ground state (20 atoms, 72 k-points, 288-point k-mesh for the field's response in a reduced basis): 8.2 min on 16 vCPUs (Intel Xeon).", "phono3py and FourPhonon, phonon Boltzmann transport with three-phonon scattering and randomly sampled four-phonon processes, after a fit of force constants to given forces (20 atoms, 315 three-phonon q-points): 5.0 min on 16 vCPUs (AMD EPYC).", "Together these used 12 vCPU-hours."]}}